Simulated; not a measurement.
{"property": "adsorption energy", "adsorbate": "SiMe3(NMe2)", "adsorbate_name": "(dimethylamino)trimethylsilane", "adsorbate_formula": "C5H15NSi", "surface": "bare Ir(111)", "series": ["Adsorption of trimethylsilyl compounds, Me3SiX, on bare Ir(111), changing the group X", "Adsorption of SiMe3(NMe2) on the close-packed faces of bare metals, changing the metal"], "definition": "The energy of the slab with one adsorbate, less those of the relaxed clean slab and the free adsorbate, so that a negative one means binding. It has no zero-point, thermal or spin–orbit term.", "method": "Plane-wave PAW DFT, with a dipole correction and Gaussian smearing of 0.2 eV, extrapolated to none. r²SCAN+rVV10 relaxed the slabs at a cutoff of 570 eV with a shifted 2×2 mesh, and their energies are single points with a shifted 3×3 mesh. rev-vdW-DF2 and vdW-DF2 each relaxed the lowest structure and its references again, with no search of its own (so a looser form may be lower in it) and with the slab scaled to its own lattice, at 510 eV (570 for vdW-DF2). The free adsorbate is in a box, at Γ with 0.01 eV of smearing, relaxed from a conformer that the learned potential OrbMol chose. The DFT code's cutoffs are the middle of a smooth edge, and its single points have its search for lower electronic states. The slab's runs have no spin.", "slab": "The slab was cut from the bulk crystal, with 4 atomic layers. The lowest 2 are held at the bulk's places. Its cell has 64 Ir, and one adsorbate on one side, which is 0.98 per nm².", "search": "The learned potential PET-MAD with D3 and another learned potential proposed poses from 240 starts and 48 further moves. DFT took a few steps in 10 trials, and went on to relax 2. The search was for the whole molecule, and didn't look for its reactions, whose products may lie much lower. Starts were put in contact, so a barrier may lie between the gas and a structure here.", "known_errors": "Against 16 measured energies of NH₃ and small organic molecules on Cu, Ag, Au and Pt, r²SCAN+rVV10 failed our check. It missed them by 0.22 eV on average (31% of their mean), always binding too strongly, and changes between like cases by 0.22 eV (42%). The other methods' errors in the energies were 11% in rev-vdW-DF2, 34% in vdW-DF2 and 55% in RPBE (4 cases). None of those adsorbates had Si. Against the RPA on its own structures, on Cu, Ru, Mo and TiN, r²SCAN+rVV10 bound molecules more strongly by 0.42 eV on average (44%, in 38 cases), and atoms and radicals by 0.45 eV (12%, in 17). rev-vdW-DF2 did so by 21% and 13%. In 70 random cases, two searches that were at least as thorough as this one differed by over 0.05 eV in five (by up to 1.2 eV, or about 50%), and in a sixth only one of them found a minimum with the molecule whole. So a lower structure is missed in a few per cent or more. In 25 cases, 1.3 to 2 times the area moved the energy by 0.02 eV on average (1%), and 0.19 at most. On ten metallic faces two more held layers moved CO's and O's energies by 0.06 eV on average (2%), and by 0.13 at most. ", "adsorption_energy_eV": {"r²SCAN+rVV10": -1.42}, "log10_of_the_desorption_rate_per_s": {"about": "Only an estimate, which takes the binding energy for the barrier. Its prefactor of 1e16 per second is assumed, and could be off by two or three powers of ten. Each 0.1 eV of error in the energy is about another, and r²SCAN+rVV10 mostly binds too strongly, so the true rate is probably higher, and may lie outside the range. A reaction may come first.", "150 °C": {"r²SCAN+rVV10": -1, "range_over_the_functionals": [-1, 7]}, "300 °C": {"r²SCAN+rVV10": 4, "range_over_the_functionals": [4, 9]}}, "in_r²SCAN+rVV10": {"geometry": {"about": "A bond here is a distance within 0.4 Å of the sum of two covalent radii, or 0.3 Å with H.", "binding": "Its N is bonded to 1 Ir of the surface.", "bonds_to_the_surface": {"adsorbate N (which had bonds to 2 C and 1 Si) to surface Ir": {"ang": [2.31], "bond_index_ICOBI": [0.34]}}, "height_of_its_lowest_N_over_the_outermost_Ir_ang": 2.48, "its_most_changed_bonds_free_and_adsorbed_ang": {"Si–N": [[1.735, 1.846]], "C–N": [[1.449, 1.485], [1.449, 1.485]], "Si–C": [[1.877, 1.855], [1.869, 1.855], [1.869, 1.88]]}, "angles_free_and_adsorbed_deg": {"at its bonded N": [[111.6, 120.0, 120.1], [106.1, 107.2, 107.2]]}, "largest_move_in_the_slab_but_for_H_ang": {"Ir": 0.18}, "shortest_distance_to_its_periodic_images_ang": 5.24}, "parts_of_the_energy_eV": {"straining_the_slab": 0.2, "straining_the_adsorbate": 0.41, "between_its_periodic_images_without_the_slab": -0.01, "joining_the_two_in_those_shapes": -2.02}, "rVV10's_term_within_the_whole_eV": -0.8, "bader_charges_e": {"net_on_the_adsorbate's_atoms": 0.18, "at_its_closest_bonds_before_and_after": {"adsorbate N (which had bonds to 2 C and 1 Si)": [-1.51, -1.34], "surface Ir": [-0.07, 0.09]}}, "dipole_of_the_free_adsorbate_debye": 0.21, "work_function_clean_and_covered_eV": [5.63, 4.0], "d_band_centre_of_the_clean_site_from_the_fermi_level_eV": {"Ir": -2.32}, "structure": {"about": "In Å, from the slab's nearest atom, with z along the outward normal.", "cell_ang": [[10.844, 0.0, 0.0], [-5.422, 9.391, 0.0], [0.0, 0.0, 28.0]], "adsorbate": ["Si 1.12 -0.64 3.33", "C 2.75 0.22 3.09", "H 2.68 1.30 3.09", "H 3.39 -0.08 3.92", "H 3.27 -0.08 2.17", "C 0.64 -0.38 5.13", "H 1.45 -0.82 5.72", "H -0.28 -0.89 5.42", "H 0.56 0.66 5.43", "C 1.22 -2.47 3.08", "H 0.25 -2.97 3.05", "H 1.79 -2.89 3.92", "H 1.77 -2.76 2.17", "C -0.32 1.55 2.70", "N -0.21 0.12 2.30", "C -1.50 -0.51 2.70", "H 0.59 2.09 2.44", "H -0.51 1.63 3.77", "H -1.16 2.02 2.17", "H -1.50 -1.57 2.44", "H -2.33 -0.03 2.17", "H -1.67 -0.38 3.77"], "nearest_atoms_of_the_slab": ["Ir 0.00 0.00 0.00", "Ir -2.73 0.00 -0.20", "Ir -1.36 2.37 -0.20", "Ir 2.73 0.00 -0.18", "Ir 1.37 -2.36 -0.18", "Ir -1.36 -2.37 -0.19", "Ir 1.37 2.36 -0.19", "Ir 2.71 -4.70 -0.19", "Ir 5.42 0.00 -0.19", "Ir 4.08 -2.35 -0.19", "Ir 4.07 2.35 -0.19", "Ir 0.00 -4.70 -0.19", "Ir -4.07 -2.35 -0.19", "Ir 0.00 4.70 -0.19", "Ir -4.07 2.35 -0.19"]}}, "as_the_other_functionals_relaxed_it": {"rev-vdW-DF2": {"lattice_longer_by_percent": 0.6, "bond_from_its_N_to_Ir_ang": 2.36}, "vdW-DF2": {"lattice_longer_by_percent": 4.0, "binding": "No atom of it is within bonding distance of the surface, and it has no ordinary hydrogen bond.", "distance_from_its_H_to_Ir_ang": 2.69}}, "orbital_levels_from_the_vacuum_eV": {"about": "An empty level within 1.2 eV of the vacuum is left out.", "r²SCAN+rVV10": {"free_adsorbate": {"highest_filled": -4.97}}}, "runs_below": "They are those on the slab with its adsorbate, and any that ran out of memory. The references' had like inputs, and are left out with their warnings. The first steps were stopped after six on purpose, which the DFT code can call a failure.", "run_times": ["relaxations with a learned potential, and not DFT (86 atoms): 14 s on one shared H100.", "search for poses with the learned potential PET-MAD-S 1.6.0 and D3 (86 atoms): 1,371 s on 16 vCPUs (AMD EPYC).", "r²SCAN+rVV10 first steps from several poses in the DFT code, 3 runs (86 atoms): 423 to 792 s each on 8 vCPUs (AMD EPYC).", "r²SCAN+rVV10 relaxation, 2 runs (86 atoms): 74 to 478 s each on 8 vCPUs (AMD EPYC).", "r²SCAN+rVV10 single point (86 atoms): 587 s on 8 vCPUs (AMD EPYC).", "rev-vdW-DF2 relaxation (86 atoms): 383 s on 8 vCPUs (AMD EPYC).", "rev-vdW-DF2 single point (86 atoms): 89 s on 8 vCPUs (AMD EPYC).", "vdW-DF2 relaxation (86 atoms): 541 s on 8 vCPUs (AMD EPYC).", "vdW-DF2 single point (86 atoms): 107 s on 8 vCPUs (AMD EPYC)."]}